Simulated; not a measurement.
{"formula": "Mg2IrBi", "space_group": "P4/mmm", "property": "electric field gradients and quadrupole couplings", "method": {"name": "r²SCAN", "program": "dft", "known_error": "These runs use's own PAW data, which differ from the ground state's."}, "notes": ["Spin–orbit coupling is left out, which can move the gradients at and beside Ir and Bi. In our tests it moved some heavy elements' by next to nothing, and Bi's in Bi₂Se₃ by over half."], "caution": "Some of these results are doubtful; see the notes after them.", "values": {"sites": {"Mg": {"Vzz_1e21_V_per_m2": 1.27, "asymmetry": 0.0, "isotope": "25Mg", "quadrupole_coupling_size_MHz": 6.11, "highest_NQR_line_MHz": 1.83}, "Ir": {"Vzz_1e21_V_per_m2": 20.3, "asymmetry": 0.0, "isotope": "191Ir", "quadrupole_coupling_size_MHz": 401, "highest_NQR_line_MHz": 201}, "Bi": {"Vzz_1e21_V_per_m2": -24.9, "asymmetry": 0.0, "Vzz_axis": "along c", "isotope": "209Bi", "quadrupole_coupling_size_MHz": 254, "highest_NQR_line_MHz": 42.4}}}, "structure": {"cell": {"a": 3.192, "c": 8.074}, "sites": [["Mg", "2g", 0, 0, 0.1801], ["Ir", "1c", 0.5, 0.5, 0], ["Bi", "1d", 0.5, 0.5, 0.5]], "relaxed_in": "r²SCAN", "starting_structure": "a calculated one from the Alexandria database"}, "ground_state": {"method": "r²SCAN", "program": "dft", "energy_above_hull_meV_per_atom": 95, "magnetic_order": "none"}, "notes_on_the_results": {"notes": ["The gradients are for atoms at rest. Vzz is the tensor's principal value of largest size. A coupling is the size of eQVzz/h, for the isotope's tabulated quadrupole moment Q (Stone, IAEA, INDC(NDS)-0833, 2021, and for Bi arXiv:2503.19488).", "At Bi, a coarser mesh of k-points changes the gradient by 7%.", "By Löwdin's projections in the DFT code, Bi's p orbital along the axis of Vzz holds 1.46 electrons, and the two across it 1.12 each on average. These counts move charge from anions to cations, so they compare only between sites with like neighbours, and to about 0.03 electron. In our tests such counts followed large changes of a gradient, but not always those of about 10%.", "The gradient at Ir is less sure than the known error says.", "At Mg and Ir, a coarser mesh of k-points may change the gradient by up to a quarter, or by 0.04 × 10²¹ V/m² where it is small."]}, "run_times": {"this_property": ["r²SCAN single point with electric field gradients (4 atoms, 12,168 k-points): 96 s on 4 vCPUs (Intel Xeon).", "r²SCAN single point with electric field gradients on a coarser k-mesh as a check (4 atoms, 4,536 k-points): 22 s on 4 vCPUs (Intel Xeon).", "r²SCAN single point (4 atoms, 2,560 k-points): 17 s on 4 vCPUs (AMD EPYC).", "Together these used 9.0 vCPU-minutes."]}}